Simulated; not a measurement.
{"material": "amorphous Zr₀.₆Zn₀.₄O₁.₆ on Si", "family": "amorphous insulators on silicon, germanium and other cubic channels", "design": {"channel": "Si", "host": "Zr", "guest": "Zn", "share": 0.4, "nitrogen": 0}, "what": "one cell of amorphous Zr₀.₆Zn₀.₄O₁.₆", "formula": "Zn17Zr25O67", "method": "Quenched from the melt with the learned potential PET-MAD, which also gave the vibrations, and relaxed with its cell in r²SCAN (our DFT code). The gap with vibrations is from one snapshot, so its difference from the gap at rest is noisy. A gap is at Γ. It passes over one filled level for every 20 anions, and up to as many empty ones that are spread over fewer than ten atoms. The optical permittivity is from r²SCAN in VASP.", "check_against_measurements": {"summary": "This method failed its check, against internal photoemission from one group on 12 channels and photoemission from seven groups on silicon. Between channels, a change in the insulator's conduction edge over the channel's valence edge was 0.68 eV off (root mean square), where 0.5 was allowed and predicting no change gives 0.70. A change of insulator was 0.69 eV off for electrons, against 0.64, and 0.87 for holes, against 0.92. Without silica, both were about twice as far off as predicting no change. Against internal photoemission, the conduction edges of insulators other than silica lay 0.5 eV too low on silicon, on average, and 0.5 eV too high on germanium. Barriers for holes were 0.7 eV too high on average, and Al₂O₃'s and HfO₂'s on silicon 0.9 to 2.3 eV too high. Nine of the alloy channels weren't compared, SiGe among them. The channel's gap, which the barrier for electrons subtracts, is unchecked, as are the density, the permittivity and the bonds.", "properties": {}}, "caveats": ["By our own rule, a cell is partly crystallised if its cations' strongest Bragg peak is over half a perfect crystal's. Glassy ones have 0.15 to 0.4 of it, and some lie between.", "The hybrid's gaps of these glasses can miss those of real films by about 2 eV either way. Silica's is 9.9 eV against a measured 8.9 (Afanas'ev and Stesmans, 2000)."], "quench_ps": 14.7, "partly_crystallised": false, "density_g_cm3": 5.382, "optical_permittivity_zz": 4.297, "gap_ev": {"r2scan": 3.848, "hse06": 5.038, "dielectric_dependent_pbe0": 5.612, "dielectric_dependent_pbe0_with_vibrations": 5.401}, "cations": {"Zn": {"anions_around": 4.235, "median_bond_angstrom": 1.993}, "Zr": {"anions_around": 6.32, "median_bond_angstrom": 2.114}}, "largest_force_left_ev_angstrom": 0.056, "structure_from_learned_potential": {"lattice_angstrom": [[11.139, 0.0, 0.0], [0.0, 11.139, 0.0], [0.0, 0.0, 11.139]], "sites_fractional": [["Zn", 0.8005, 0.5806, 0.0521], ["O", 0.8049, 0.8716, 0.0068], ["O", 0.3003, 0.6141, 0.4222], ["Zr", 0.4002, 0.9398, 0.5551], ["Zr", 0.0105, 0.2234, 0.5682], ["O", 0.2864, 0.92, 0.0501], ["O", 0.1825, 0.2251, 0.0871], ["Zr", 0.9622, 0.7799, 0.9437], ["Zr", 0.1643, 0.7459, 0.417], ["O", 0.3623, 0.76, 0.8557], ["O", 0.8751, 0.6265, 0.8911], ["O", 0.9148, 0.2239, 0.1101], ["O", 0.844, 0.2049, 0.6372], ["Zr", 0.9004, 0.5141, 0.4583], ["O", 0.6223, 0.5718, 0.0083], ["Zr", 0.2176, 0.7071, 0.7405], ["Zr", 0.6273, 0.487, 0.3561], ["Zr", 0.6611, 0.7843, 0.4327], ["O", 0.9188, 0.9805, 0.1941], ["O", 0.2378, 0.482, 0.2273], ["O", 0.5138, 0.4395, 0.5075], ["O", 0.6908, 0.0642, 0.1126], ["O", 0.3276, 0.1058, 0.5244], ["Zr", 0.9271, 0.5179, 0.7537], ["Zr", 0.9469, 0.843, 0.5945], ["O", 0.9374, 0.6837, 0.1221], ["Zn", 0.2536, 0.7479, 0.0306], ["O", 0.3638, 0.2508, 0.3263], ["O", 0.0813, 0.1789, 0.4082], ["O", 0.031, 0.9589, 0.9805], ["O", 0.2792, 0.8913, 0.4138], ["Zr", 0.8272, 0.2958, 0.2586], ["Zr", 0.443, 0.6151, 0.5616], ["Zr", 0.7867, 0.2474, 0.807], ["Zr", 0.2132, 0.3957, 0.7049], ["Zn", 0.7193, 0.2179, 0.5181], ["Zn", 0.2294, 0.4961, 0.0151], ["O", 0.8904, 0.6487, 0.6121], ["O", 0.7631, 0.3808, 0.4333], ["O", 0.9233, 0.3679, 0.8567], ["O", 0.2229, 0.0893, 0.8877], ["Zn", 0.3194, 0.2348, 0.947], ["O", 0.6254, 0.2521, 0.7121], ["O", 0.7342, 0.0751, 0.8733], ["Zr", 0.5911, 0.9118, 0.1399], ["Zn", 0.1573, 0.0495, 0.0676], ["O", 0.2125, 0.9067, 0.7574], ["O", 0.5357, 0.8755, 0.9699], ["O", 0.4267, 0.33, 0.0531], ["Zn", 0.3056, 0.3256, 0.1822], ["Zn", 0.8629, 0.8153, 0.1976], ["O", 0.9577, 0.411, 0.3092], ["Zn", 0.0305, 0.5467, 0.2056], ["O", 0.451, 0.117, 0.9197], ["O", 0.4671, 0.0256, 0.2174], ["Zn", 0.1895, 0.4657, 0.3943], ["O", 0.0138, 0.0238, 0.6034], ["O", 0.0113, 0.8599, 0.4078], ["O", 0.6627, 0.755, 0.8111], ["O", 0.4975, 0.4825, 0.2263], ["Zr", 0.3203, 0.9123, 0.235], ["Zr", 0.3588, 0.9522, 0.8734], ["O", 0.7541, 0.4662, 0.7095], ["O", 0.6045, 0.6937, 0.5802], ["O", 0.2293, 0.3595, 0.5194], ["Zr", 0.5249, 0.6767, 0.8941], ["O", 0.6807, 0.302, 0.9579], ["Zr", 0.3805, 0.6212, 0.2445], ["Zn", 0.6874, 0.9107, 0.8631], ["O", 0.2219, 0.7465, 0.2307], ["O", 0.3798, 0.3004, 0.6967], ["O", 0.9866, 0.4106, 0.5881], ["O", 0.1647, 0.0244, 0.2492], ["O", 0.5335, 0.9093, 0.4481], ["Zr", 0.5904, 0.403, 0.0816], ["O", 0.1303, 0.7197, 0.9151], ["Zn", 0.6015, 0.1464, 0.989], ["Zn", 0.5834, 0.4173, 0.7039], ["O", 0.1156, 0.2188, 0.7087], ["Zn", 0.5291, 0.1677, 0.2963], ["O", 0.7591, 0.6137, 0.3939], ["Zn", 0.4858, 0.1623, 0.7502], ["O", 0.0574, 0.4645, 0.0561], ["O", 0.9553, 0.8672, 0.7769], ["O", 0.1066, 0.5452, 0.7583], ["O", 0.6367, 0.2905, 0.2377], ["Zr", 0.9917, 0.0304, 0.3456], ["O", 0.3574, 0.77, 0.6121], ["O", 0.5133, 0.563, 0.757], ["Zr", 0.0435, 0.3021, 0.99], ["O", 0.7515, 0.4658, 0.18], ["O", 0.4609, 0.9911, 0.7202], ["O", 0.9517, 0.1486, 0.8864], ["O", 0.3557, 0.6072, 0.0481], ["Zr", 0.0788, 0.0322, 0.7872], ["O", 0.2107, 0.3665, 0.8924], ["O", 0.4536, 0.7888, 0.197], ["Zn", 0.2414, 0.1348, 0.3714], ["O", 0.3042, 0.5519, 0.6698], ["O", 0.1129, 0.7485, 0.593], ["Zn", 0.7211, 0.645, 0.6932], ["O", 0.5613, 0.1868, 0.4691], ["O", 0.0517, 0.5992, 0.3825], ["O", 0.8523, 0.1542, 0.3777], ["Zr", 0.4064, 0.2747, 0.5139], ["O", 0.522, 0.6449, 0.379], ["O", 0.7024, 0.8238, 0.2525], ["Zr", 0.8644, 0.0506, 0.026], ["O", 0.7891, 0.8705, 0.5224]]}, "structure_after_r2scan": {"lattice_angstrom": [[11.155, -0.2, 0.175], [-0.2, 11.015, 0.046], [0.175, 0.046, 11.217]], "sites_fractional": [["Zn", 0.7976, 0.5786, 0.0509], ["O", 0.8011, 0.8673, 0.0158], ["O", 0.3073, 0.6096, 0.4232], ["Zr", 0.4086, 0.9496, 0.5479], ["Zr", 0.0199, 0.2283, 0.5749], ["O", 0.2869, 0.9078, 0.0418], ["O", 0.1708, 0.2269, 0.0827], ["Zr", 0.9643, 0.7754, 0.9468], ["Zr", 0.1818, 0.7523, 0.429], ["O", 0.3681, 0.7556, 0.8406], ["O", 0.8756, 0.6212, 0.8929], ["O", 0.9063, 0.2322, 0.1066], ["O", 0.8479, 0.2069, 0.6348], ["Zr", 0.9001, 0.5164, 0.4522], ["O", 0.6197, 0.5688, 0.0073], ["Zr", 0.2172, 0.7071, 0.744], ["Zr", 0.6303, 0.5005, 0.3521], ["Zr", 0.6705, 0.797, 0.432], ["O", 0.9209, 0.9826, 0.2051], ["O", 0.2386, 0.4779, 0.2308], ["O", 0.5076, 0.4459, 0.5039], ["O", 0.6976, 0.0649, 0.1096], ["O", 0.314, 0.1043, 0.5314], ["Zr", 0.9239, 0.5198, 0.7487], ["Zr", 0.9571, 0.8398, 0.5984], ["O", 0.9417, 0.6818, 0.1218], ["Zn", 0.2406, 0.7343, 0.0441], ["O", 0.3531, 0.2414, 0.329], ["O", 0.0565, 0.1552, 0.4127], ["O", 0.0303, 0.9551, 0.9853], ["O", 0.2965, 0.8995, 0.4026], ["Zr", 0.8144, 0.2974, 0.2544], ["Zr", 0.4477, 0.6216, 0.5614], ["Zr", 0.7834, 0.2483, 0.8042], ["Zr", 0.2208, 0.3963, 0.7128], ["Zn", 0.7121, 0.224, 0.523], ["Zn", 0.2552, 0.4785, 0.0266], ["O", 0.8813, 0.6568, 0.6139], ["O", 0.752, 0.3866, 0.4289], ["O", 0.9211, 0.3682, 0.8541], ["O", 0.2284, 0.0873, 0.888], ["Zn", 0.3191, 0.2304, 0.9506], ["O", 0.6288, 0.2475, 0.7034], ["O", 0.7395, 0.0745, 0.8744], ["Zr", 0.6033, 0.9019, 0.1314], ["Zn", 0.1561, 0.0461, 0.0694], ["O", 0.2118, 0.903, 0.7618], ["O", 0.5384, 0.8706, 0.9646], ["O", 0.4072, 0.3438, 0.0549], ["Zn", 0.2848, 0.3097, 0.1923], ["Zn", 0.8668, 0.8121, 0.194], ["O", 0.9494, 0.4153, 0.3036], ["Zn", 0.0429, 0.5491, 0.2065], ["O", 0.4537, 0.1172, 0.9188], ["O", 0.4811, 0.0227, 0.2035], ["Zn", 0.1873, 0.4684, 0.401], ["O", 0.0134, 0.0269, 0.6208], ["O", 0.0386, 0.8685, 0.4219], ["O", 0.67, 0.7507, 0.8147], ["O", 0.4981, 0.4843, 0.2308], ["Zr", 0.3279, 0.9158, 0.2216], ["Zr", 0.3591, 0.9473, 0.8707], ["O", 0.7514, 0.4604, 0.714], ["O", 0.6071, 0.714, 0.5829], ["O", 0.2108, 0.3509, 0.5243], ["Zr", 0.5224, 0.6752, 0.8965], ["O", 0.6693, 0.3039, 0.9523], ["Zr", 0.3856, 0.6222, 0.2461], ["Zn", 0.6968, 0.908, 0.8621], ["O", 0.2289, 0.7421, 0.2342], ["O", 0.3861, 0.305, 0.6906], ["O", 0.9752, 0.4159, 0.5816], ["O", 0.1931, 0.0294, 0.2351], ["O", 0.5506, 0.9245, 0.4452], ["Zr", 0.5802, 0.3999, 0.0821], ["O", 0.1307, 0.7165, 0.918], ["Zn", 0.6031, 0.139, 0.9899], ["Zn", 0.5746, 0.4109, 0.7003], ["O", 0.1167, 0.2246, 0.7179], ["Zn", 0.5259, 0.1587, 0.2995], ["O", 0.7654, 0.6248, 0.3964], ["Zn", 0.482, 0.1643, 0.7487], ["O", 0.0691, 0.4694, 0.0561], ["O", 0.9574, 0.8606, 0.7812], ["O", 0.1052, 0.5393, 0.7565], ["O", 0.6286, 0.2825, 0.2239], ["Zr", 0.9357, 0.0186, 0.3745], ["O", 0.3477, 0.7763, 0.5913], ["O", 0.5192, 0.564, 0.7517], ["Zr", 0.0417, 0.3106, 0.987], ["O", 0.7424, 0.4714, 0.1835], ["O", 0.4602, 0.9921, 0.7143], ["O", 0.9569, 0.1466, 0.8909], ["O", 0.3649, 0.6138, 0.0471], ["Zr", 0.0803, 0.0331, 0.7944], ["O", 0.2187, 0.3678, 0.8922], ["O", 0.464, 0.7855, 0.1921], ["Zn", 0.222, 0.1124, 0.3819], ["O", 0.3089, 0.5565, 0.6709], ["O", 0.1107, 0.7432, 0.5999], ["Zn", 0.7101, 0.6372, 0.6937], ["O", 0.5496, 0.1874, 0.4705], ["O", 0.0601, 0.6018, 0.3851], ["O", 0.814, 0.1552, 0.3738], ["Zr", 0.3977, 0.2756, 0.5046], ["O", 0.5301, 0.6563, 0.38], ["O", 0.7061, 0.821, 0.2514], ["Zr", 0.8684, 0.0525, 0.032], ["O", 0.8201, 0.8992, 0.4871]]}, "run_times": ["r²SCAN and HSE06 on the channel's crystal in our DFT code (8 atoms): 26 s on 16 vCPUs (Intel Xeon).", "melt, quench and vibrations of the glass with PET-MAD, 6 runs (109 atoms): 2,096 to 2,521 s each on 4 vCPUs (AMD EPYC).", "r²SCAN relaxation of the glass in our DFT code, 6 runs (109 atoms): 171 to 1,187 s each on 16 vCPUs (AMD EPYC, Intel Xeon).", "levels of the glass in our DFT code, once with HSE06 and twice with dielectric-dependent PBE0, 6 runs (109 atoms): 314 to 492 s each on 16 vCPUs (AMD EPYC, Intel Xeon).", "melt and quench of the insulator on the channel with PET-MAD, 10 runs (221 atoms): 831 to 1,867 s each on 16 vCPUs (AMD EPYC, Intel Xeon).", "r²SCAN relaxation of the stack in our DFT code, 10 runs (221 atoms): 110 to 210 s each on 16 vCPUs (AMD EPYC, Intel Xeon)."]}